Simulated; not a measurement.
{"formula": "GdNiGa4", "space_group": "Cmcm", "property": "electric field gradients and quadrupole couplings", "method": {"name": "r²SCAN", "program": "our DFT code", "known_error": "In our tests on 74 crystals, none a known magnet or with a U, 83 quadrupole couplings lay typically 10% from the measured ones, but small ones can be far off, and in four salts with nearly degenerate d orbitals Fe's Mössbauer splittings were mostly 1.6 to 3 times too large."}, "notes": ["The gradients are for atoms at rest. Vzz is the tensor's principal value of largest size. A coupling is the size of eQVzz/h, for the isotope's tabulated quadrupole moment Q (Stone, IAEA, INDC(NDS)-0833, 2021). A site's number counts its element's sites in the structure's order.", "Spin–orbit coupling is left out, which can move the gradients at and beside Gd. In our tests it moved some heavy elements' by next to nothing, and Bi's in Bi₂Se₃ by over half.", "The gradient at Ni is less sure than the known error says. In our repeats of gradients over 0.3 × 10²¹ V/m² that passed our other checks, our DFT code's and VASP's sizes differed by over a quarter at 17 of 48 sites of Ni and 12 of 44 of Ir, against 4% of all others.", "The gradient at Gd is less sure than the known error says: in our tests on three metals, Gd's was 0.4 to 1.6 times the measured one.", "The gradients are those of the magnetic state, whose order, uneven filling of the orbitals or slight distortion can give a site a gradient or an asymmetry that the structure's symmetry forbids. Where it makes a site's atoms differ, the largest is given. An NQR line leaves out the hyperfine field of that order, which would split it.", "The remaining notes are on the crystal's structure and ground state.", "r²SCAN can choose the wrong magnetic order in a metal."], "caution": "Some of these results are doubtful; see the notes after them.", "values": {"sites": {"Gd": {"Vzz_1e21_V_per_m2": 8.6, "asymmetry": 0.1, "isotope": "155Gd", "quadrupole_coupling_size_MHz": 264, "highest_NQR_line_MHz": 132}, "Ni": {"Vzz_1e21_V_per_m2": -1.66, "asymmetry": 0.11, "isotope": "61Ni", "quadrupole_coupling_size_MHz": 6.52, "highest_NQR_line_MHz": 3.27}, "Ga1": {"Vzz_1e21_V_per_m2": 5.14, "asymmetry": 0.88, "Vzz_axis": "at 47° to its shortest bond (to Ga)", "isotope": "69Ga", "quadrupole_coupling_size_MHz": 21.3, "highest_NQR_line_MHz": 11.9}, "Ga2": {"Vzz_1e21_V_per_m2": -10.6, "asymmetry": 0.25, "Vzz_axis": "along b (towards a neighbouring Ni)", "isotope": "69Ga", "quadrupole_coupling_size_MHz": 43.7, "highest_NQR_line_MHz": 22.1}, "Ga3": {"Vzz_1e21_V_per_m2": 6.65, "asymmetry": 0.71, "Vzz_axis": "at 50° to its shortest bond (to Ni)", "isotope": "69Ga", "quadrupole_coupling_size_MHz": 27.5, "highest_NQR_line_MHz": 14.9}}}, "structure": {"cell": {"a": 4.086, "b": 15.305, "c": 6.517}, "sites": [["Gd", "4c", 0, 0.383, 0.25], ["Ni", "4c", 0, 0.7237, 0.25], ["Ga", "4a", 0, 0, 0], ["Ga", "4c", 0, 0.5728, 0.25], ["Ga", "8f", 0, 0.1876, 0.0522]], "relaxed_in": "r²SCAN", "starting_structure": "a calculated one from the Open Quantum Materials Database"}, "ground_state": {"method": "r²SCAN", "program": "our DFT code", "energy_above_hull_meV_per_atom": 11, "magnetic_order": "antiferromagnetic"}, "notes_on_the_results": {"notes": ["By Löwdin's projections, Ga1's p orbital along the axis of Vzz holds 0.59 electrons, and the two across it 0.71 each on average; Ga2's p orbital along the axis of Vzz holds 0.80 electrons, and the two across it 0.62 each on average; Ga3's p orbital along the axis of Vzz holds 0.67 electrons, and the two across it 0.80 each on average. These counts move charge from anions to cations, so they compare only between sites with like neighbours, and to about 0.03 electron. In our tests an imbalance of under 0.2 electron followed the gradient poorly.", "At Gd and Ni, a coarser mesh of k-points may change the gradient by up to a quarter, or by 0.04 × 10²¹ V/m² where it is small.", "Where the asymmetry is near 1, Vzz's sign and axis say little."]}, "run_times": {"this_property": ["Our DFT code, r²SCAN single point with electric field gradients, 2 runs (24 atoms, spin-polarised): 89 s (240 k-points) and 2.1 min (462 k-points) on 16 vCPUs (AMD EPYC).", "Our DFT code, r²SCAN single point (24 atoms, 240 k-points, spin-polarised): 1.8 min on 16 vCPUs (AMD EPYC).", "Together these used 86 vCPU-minutes."]}}